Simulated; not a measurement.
{"formula": "Dy2Co(SO4)2(TeO3)2", "space_group": "P-1", "property": "magnetic ground state among collinear orders", "method": {"name": "r²SCAN+U (U = 2.3 eV on Co)", "program": "our DFT code", "known_error": "On oxides and halides with a U in our tests, it told rightly whether a magnet has a net moment or is an antiferromagnet in 158 of 184, missed measured ordered moments by 0.3 μB on average, and gave an order to 10 of 11 that really have none. Its competing phases and elements may have used one too. Put on one zero, their energies agreed within 0.13 meV per atom in nine of ten, but about one magnetic run in fifty ended in another state."}, "notes": ["The moments are spins alone, and a site's is that within a sphere whose radius is about 0.4 of its atom's shortest bond.", "A label such as O5 counts that element's sites, in the structure's order.", "The values with spin–orbit coupling rest on a further run, with no atom moved and the spins started along c. All the others leave it out. That run, and the one without it on the same k-points, are VASP's in r²SCAN+U, since our DFT code can't add it with our PAW files that hold 4f electrons in the core. VASP's hold them there too.", "Dy is calculated as trivalent, with its 4f electrons held in the core, so their moment and levels are left out. Its PAW file is pslibrary's, regenerated with an added f projector that was set by agreement with VASP.", "VASP's runs for spin–orbit coupling didn't start from the ground state's filling of the orbitals, and with a U they may have ended in others.", "In our tests on oxides, the gap in r²SCAN with a U missed measured ones by 0.5 eV on average, and was about as often too wide as too narrow.", "The ground state's values with spin–orbit coupling are our DFT code's without it, plus the changes that VASP finds in r²SCAN+U, since our DFT code can't add it with our PAW files that hold 4f electrons in the core."], "caution": "Some of these results are doubtful; see the notes after them.", "structure": {"cell": {"a": 5.258, "b": 7.797, "c": 8.08, "alpha": 64.59, "beta": 72.83, "gamma": 85.89}, "sites": [["Dy", "2i", 0.0795, 0.2512, 0.5183], ["Co", "1a", 0, 0, 0], ["Te", "2i", 0.4845, 0.7262, 0.1619], ["S", "2i", 0.2338, 0.7546, 0.7485], ["O", "2i", 0.0941, 0.5936, 0.7549], ["O", "2i", 0.1305, 0.7746, 0.929], ["O", "2i", 0.1787, 0.9251, 0.5858], ["O", "2i", 0.2494, 0.5603, 0.3967], ["O", "2i", 0.2521, 0.9221, 0.1699], ["O", "2i", 0.2759, 0.1945, 0.7484], ["O", "2i", 0.4777, 0.2703, 0.2874]], "relaxed_in": "r²SCAN+U (U = 2.3 eV on Co)", "starting_structure": "a calculated one from the Materials Project"}, "values": {"magnetic_order_without_4f_moments": "ferromagnetic", "kind_of_order_is_decided_in_this_method": false, "net_moment_without_4f_moments_μB_per_formula_unit": 3.0, "magnetisation_without_4f_moments_T": 0.12, "site_moments_without_4f_moments_μB": {"Co": 2.61, "O5": 0.03, "O6": 0.04}, "with_spin_orbit": {"sizes_of_spin_moments_without_4f_moments_μB": {"Co": 2.63}, "net_spin_moment_without_4f_moments_μB_per_formula_unit": 3.0}, "without_it_on_the_same_k_points": {"sizes_of_spin_moments_without_4f_moments_μB": {"Co": 2.63}, "net_spin_moment_without_4f_moments_μB_per_formula_unit": 3.0}, "list_of_orders": [{"order": "spins opposed in all of the Co–Co pairs at 5.26 Å, none at 7.80 Å and none at 8.08 Å", "energy_meV_per_magnetic_atom": -0.5}, {"order": "spins opposed in all of the Co–Co pairs at 5.26 Å, none at 7.80 Å and all at 8.08 Å", "energy_meV_per_magnetic_atom": -0.5}, {"order": "spins opposed in all of the Co–Co pairs at 5.26 Å, all at 7.80 Å and all at 8.08 Å", "energy_meV_per_magnetic_atom": -0.5}, {"order": "spins opposed in all of the Co–Co pairs at 5.26 Å, all at 7.80 Å and none at 8.08 Å", "energy_meV_per_magnetic_atom": -0.5}, {"order": "parallel spins", "energy_meV_per_magnetic_atom": 0}]}, "ground_state": {"method": "r²SCAN+U", "program": "our DFT code", "energy_above_hull_meV_per_atom": 0}, "notes_on_the_results": {"notes": ["By their coarse meshes of k-points, the list's energies can be several meV off.", "The magnetic order is undecided, since the lowest states are too close to rank with confidence. One of them has opposed spins and no net moment, and the values are for another.", "No state is clearly lower than this one, of those found from nine collinear starts. The list's distances and energies, per Co, are from rougher runs with fewer k-points, on the structure relaxed from parallel spins. With the full k-points, and relaxed only where that promised a gain, the best other state lies 0.5 meV per Co lower. That is so slight that parallel spins are shown by convention. In the rougher runs, an opposed order at −0.5 meV per Co has a gap in r²SCAN+U that is 0.05 eV wider than parallel spins'. The list leaves out further states, from 0.0 up.", "The electrons with a U may settle in several states, and this is the lowest that a search found in this cell."]}}